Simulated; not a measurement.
{"formula": "La6ZnIn2", "space_group": "P-62m", "property": "electric field gradients and quadrupole couplings", "method": {"name": "r²SCAN", "program": "dft", "known_error": "These runs use the DFT code's usual PAW data, as the ground state did."}, "notes": ["The gradients are for atoms at rest. Vzz is the tensor's principal value of largest size. A coupling is the size of eQVzz/h, for the isotope's tabulated quadrupole moment Q (Stone, IAEA, INDC(NDS)-0833, 2021). A site's number counts its element's sites in the structure's order.", "Spin–orbit coupling is left out, which can move the gradients at and beside In. In our tests it moved some heavy elements' by next to nothing, and Bi's in Bi₂Se₃ by over half."], "caution": "Some of these results are doubtful; see the notes after them.", "structure": {"cell": {"a": 9.274, "c": 3.93}, "sites": [["La", "3f", 0.399, 0, 0], ["La", "3g", 0.7378, 0, 0.5], ["Zn", "1a", 0, 0, 0], ["In", "2d", "1/3", "2/3", 0.5]], "relaxed_in": "r²SCAN", "starting_structure": "a calculated one from the Alexandria database"}, "values": {"sites": {"La1": {"Vzz_1e21_V_per_m2": 12.6, "asymmetry": 0.22, "isotope": "139La", "quadrupole_coupling_size_MHz": 62.9, "highest_NQR_line_MHz": 13.4}, "La2": {"Vzz_1e21_V_per_m2": 11.9, "asymmetry": 0.46, "isotope": "139La", "quadrupole_coupling_size_MHz": 59.1, "highest_NQR_line_MHz": 12.4}, "Zn": {"Vzz_1e21_V_per_m2": 4.66, "asymmetry": 0.02, "isotope": "67Zn", "quadrupole_coupling_size_MHz": 13.8, "highest_NQR_line_MHz": 4.13}, "In": {"Vzz_1e21_V_per_m2": 17.4, "asymmetry": 0.07, "Vzz_axis": "along c", "isotope": "115In", "quadrupole_coupling_size_MHz": 324, "highest_NQR_line_MHz": 54.1}}}, "ground_state": {"method": "r²SCAN", "program": "dft", "energy_above_hull_meV_per_atom": 42, "magnetic_order": "ferrimagnetic", "kind_of_order_is_decided_in_this_method": false}, "notes_on_the_results": {"notes": ["At La1, La2 and Zn, a coarser mesh of k-points may change the gradient by up to a quarter, or by 0.04 × 10²¹ V/m² where it is small.", "The gradients are those of the magnetic state, whose order, uneven filling of the orbitals or slight distortion can give a site a gradient or an asymmetry that the structure's symmetry forbids. Where it makes a site's atoms differ, the largest is given. Vzz runs from +11.7 to +12.6 at La1. An NQR line leaves out the hyperfine field of that order, which would split it.", "The remaining notes are on the crystal's structure and ground state.", "Started from a learned potential's guess instead, DFT relaxes the crystal into another form, with space group P-62m and 33.12 Å³ per atom, which is 11 meV per atom lower, and which the energy above the hull doesn't count.", "The magnetic order is undecided, since the lowest states are too close to rank with confidence. DFT often gives a metal weak moments that the real one lacks, so this one's may not be real."]}, "run_times": {"this_property": ["r²SCAN single point with electric field gradients (9 atoms, 1,440 k-points, spin-polarised): 7.8 min on 16 vCPUs (Intel Xeon).", "r²SCAN single point with electric field gradients on a coarser k-mesh as a check (9 atoms, 660 k-points, spin-polarised): 4.3 min on 16 vCPUs (Intel Xeon).", "Together these used 3.2 vCPU-hours."]}}